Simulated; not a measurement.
{"formula": "CsIO3", "space_group": "R3m", "property": "Seebeck coefficient against doping and temperature", "of": {"carriers": "electrons"}, "method": {"name": "Boltzmann equation at a constant relaxation time, on HSE06's bands with spin–orbit coupling, as our own script fitted them to its levels and r²SCAN's", "program": "The DFT code and BoltzTraP2 26.3.1", "known_error": "In our only tests with gaps over 1 eV in r²SCAN, on three oxides and TiCoSb, whose gaps reach 2.2 eV, it fell short of all 14 measured coefficients, typically by a third."}, "notes": ["BoltzTraP2 interpolated the bands from 130 k-points that symmetry leaves distinct, and misses further points near the edges by about 1 meV.", "Each mass is that of one parabolic band with as many electrons and the same conductivity or Seebeck coefficient.", "The values without an axis are for grains of all orientations side by side.", "While one sign of carrier conducts, the coefficient depends on how the relaxation time changes with energy, and not on its length. The second set of values has scattering in proportion to the density of states, which in doped crystals missed measurements by more, nearly always falling short, and sometimes had the wrong sign.", "Doping only moves the Fermi level in the static crystal's bands, which is crude at 10²¹ per cm³. Phonon drag and polarons are left out, and whether the crystal can be so doped or so heated isn't calculated.", "The remaining notes are on the crystal's structure and ground state.", "The gap in r²SCAN is typically 20 to 30% too narrow, by our tests.", "With spin–orbit coupling a gap in r²SCAN is usually too narrow, so it needn't be nearer the real one than the gap without."], "caution": "Some of these results are doubtful; see the notes after them.", "structure": {"cell": {"a": 6.632, "c": 8.122}, "sites": [["Cs", "3a", 0, 0, 0], ["I", "3a", 0, 0, 0.4823], ["O", "9b", 0.1399, 0.8601, 0.3787]], "relaxed_in": "r²SCAN", "starting_structure": "a calculated one from the Open Quantum Materials Database"}, "values": {"net_doping_per_cm3": [1e+18, 1e+19, 1e+20, 1e+21], "seebeck_coefficient_microvolt_per_K": {"300 K": [-444, -249, -86, -32], "600 K": [-531, -334, -153, -63], "900 K": [-590, -393, -207, -92]}, "seebeck_coefficient_with_scattering_by_density_of_states_microvolt_per_K": {"300 K": [-408, -214, -54, -6], "600 K": [-482, -285, -104, -13], "900 K": [-529, -331, -144, -26]}, "seebeck_coefficient_by_axis_microvolt_per_K": {"a": {"300 K": [-453, -257, -89, -32], "600 K": [-537, -340, -156, -63], "900 K": [-595, -398, -210, -93]}, "c": {"300 K": [-432, -237, -81, -33], "600 K": [-520, -324, -147, -63], "900 K": [-582, -385, -201, -92]}}, "conductivity_over_relaxation_time_1e18_per_ohm_m_s": {"300 K": [0.037, 0.38, 3.9, 33], "600 K": [0.038, 0.38, 3.8, 33], "900 K": [0.037, 0.37, 3.7, 32]}, "conductivity_over_relaxation_time_by_axis_1e18_per_ohm_m_s": {"a": {"300 K": [0.033, 0.34, 3.8, 33], "600 K": [0.036, 0.36, 3.7, 33], "900 K": [0.036, 0.36, 3.6, 32]}, "c": {"300 K": [0.046, 0.45, 4.2, 33], "600 K": [0.043, 0.42, 4.0, 33], "900 K": [0.04, 0.4, 3.8, 32]}}, "fermi_level_above_the_conduction_band_bottom_eV": {"300 K": [-0.07, -0.01, 0.11, 0.45], "600 K": [-0.19, -0.07, 0.09, 0.44], "900 K": [-0.34, -0.16, 0.05, 0.42]}, "conductivity_mass_in_electron_masses": {"300 K": [0.76, 0.75, 0.72, 0.86], "600 K": [0.74, 0.74, 0.74, 0.86], "900 K": [0.76, 0.76, 0.77, 0.87]}, "seebeck_mass_in_electron_masses": {"300 K": [0.68, 0.67, 0.65, 1.1], "600 K": [0.67, 0.67, 0.68, 1.1], "900 K": [0.71, 0.71, 0.73, 1.1]}, "highest_power_factor_over_relaxation_time_1e10_W_per_m_K2_s": {"300 K": 3.5, "600 K": 13, "900 K": 28}, "doping_at_that_power_factor_per_cm3": {"300 K": 1e+21, "600 K": 1e+21, "900 K": 1e+21}, "seebeck_coefficient_at_that_power_factor_microvolt_per_K": {"300 K": -32, "600 K": -63, "900 K": -92}, "with_a_coefficient_of_at_least_100_microvolt_per_K": {"highest_power_factor_over_relaxation_time_1e10_W_per_m_K2_s": {"300 K": 3.1, "600 K": 9.2, "900 K": 25}, "doping_at_that_power_factor_per_cm3": {"300 K": 4e+19, "600 K": 3e+20, "900 K": 8e+20}, "seebeck_coefficient_at_that_power_factor_microvolt_per_K": {"300 K": -134, "600 K": -100, "900 K": -100}}, "gap_of_these_bands_eV": 4.1}, "ground_state": {"method": "r²SCAN", "program": "dft", "energy_above_hull_meV_per_atom": 0, "magnetic_order": "none"}, "notes_on_the_results": {"notes": ["The bands are r²SCAN's, corrected by a fit to HSE06's own levels at 60 k-points. Near the edges the fit misses a point that is left out of it by about 1 meV, on average.", "The bands have a gap of 4.10 eV, against a gap of 3.31 eV in r²SCAN with spin–orbit coupling.", "Within 0.3 eV of their bottom, the conduction bands have minima at the zone-boundary point k = (0, 1, 0.5) (one valley). Here k is in the reciprocal axes of the conventional cell. Valleys with a barrier of under 15 meV between them count as one.", "The highest power factor is sought among the dopings of 10¹⁷ to 10²¹ per cm³ that give the coefficient the carriers' own sign, and leave the Fermi level within 0.5 eV of the gap. At 300, 600 and 900 K it is still rising at one of those limits. At 300, 600 and 900 K its coefficient is under 100 μV/K in size, so the carriers' own conduction of heat would leave a poor thermoelectric."]}, "run_times": {"this_property": ["r²SCAN+SOC single point with band energies, 3 runs (5 atoms, 108 k-points): from 16 s (bands at 12 k-points) to 30 s (bands at 58 k-points) on 4 vCPUs (Intel Xeon), summing to 68 s.", "r²SCAN+SOC single point with band energies (5 atoms, 108 k-points, bands at 68 k-points): 24 s on 16 vCPUs (Intel Xeon).", "Gaussian-process model of a hybrid's correction to the bands, 3 runs: 2 s each on 4 vCPUs (AMD EPYC), summing to 6 s.", "HSE06+SOC single point with band energies, 2 runs (5 atoms, 54 k-points, light settings): 2.1 min (bands at 20 k-points) and 3.0 min (bands at 28 k-points) on 16 vCPUs (Intel Xeon).", "BoltzTraP2, band interpolation and Boltzmann transport (5 atoms, 10 bands, 130 irreducible k-points): 7 s on 4 vCPUs (AMD EPYC).", "BoltzTraP2, band interpolation and search for valleys (5 atoms, 10 bands, 130 irreducible k-points): 3 s on 4 vCPUs (AMD EPYC).", "Together these used 94 vCPU-minutes."]}}